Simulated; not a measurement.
{"formula": "La3SbO7", "space_group": "Cmcm", "property": "Seebeck coefficient against doping and temperature", "of": {"carriers": "electrons"}, "method": {"name": "Boltzmann equation at a constant relaxation time, on r²SCAN's bands with spin–orbit coupling", "program": "The DFT code and BoltzTraP2 26.3.1"}, "notes": ["BoltzTraP2 interpolated the bands from 114 k-points that symmetry leaves distinct, and misses further points near the edges by about 1 meV.", "Each mass is that of one parabolic band with as many electrons and the same conductivity or Seebeck coefficient.", "The values without an axis are for grains of all orientations side by side.", "While one sign of carrier conducts, the coefficient depends on how the relaxation time changes with energy, and not on its length. The second set of values has scattering in proportion to the density of states, which in doped crystals missed measurements by more, nearly always falling short, and sometimes had the wrong sign.", "The highest power factor is sought among the dopings of 10¹⁷ to 10²¹ per cm³ that give the coefficient the carriers' own sign, and leave the Fermi level within 0.5 eV of the gap.", "Doping only moves the Fermi level in the static crystal's bands, which is crude at 10²¹ per cm³. Phonon drag and polarons are left out, and whether the crystal can be so doped or so heated isn't calculated.", "The remaining notes are on the crystal's structure and ground state.", "The gap in r²SCAN is typically 20 to 30% too narrow, by our tests."], "caution": "Some of these results are doubtful; see the notes after them.", "structure": {"cell": {"a": 11.18, "b": 7.619, "c": 7.765}, "sites": [["La", "4a", 0, 0, 0], ["La", "8g", 0.2275, 0.2969, 0.25], ["Sb", "4b", 0, 0.5, 0], ["O", "4c", 0, 0.4241, 0.25], ["O", "8g", 0.1305, 0.0237, 0.25], ["O", "16h", 0.1243, 0.3167, 0.5346]], "relaxed_in": "r²SCAN", "starting_structure": "a calculated one from the Materials Project"}, "values": {"net_doping_per_cm3": [1e+18, 1e+19, 1e+20, 1e+21], "seebeck_coefficient_microvolt_per_K": {"300 K": [-434, -241, -86, -22], "600 K": [-527, -331, -151, -42], "900 K": [-583, -385, -198, -60]}, "seebeck_coefficient_with_scattering_by_density_of_states_microvolt_per_K": {"300 K": [-381, -192, -53, -5], "600 K": [-471, -276, -103, -7], "900 K": [-523, -327, -142, -12]}, "seebeck_coefficient_by_axis_microvolt_per_K": {"a": {"300 K": [-434, -242, -86, -19], "600 K": [-526, -330, -150, -36], "900 K": [-580, -383, -195, -51]}, "b": {"300 K": [-435, -242, -87, -22], "600 K": [-528, -332, -152, -41], "900 K": [-583, -386, -198, -57]}, "c": {"300 K": [-433, -240, -86, -28], "600 K": [-527, -330, -152, -50], "900 K": [-585, -388, -202, -73]}}, "conductivity_over_relaxation_time_1e18_per_ohm_m_s": {"300 K": [0.043, 0.43, 4.0, 28], "600 K": [0.04, 0.4, 3.8, 27], "900 K": [0.037, 0.37, 3.5, 26]}, "conductivity_over_relaxation_time_by_axis_1e18_per_ohm_m_s": {"a": {"300 K": [0.054, 0.53, 5.0, 32], "600 K": [0.05, 0.5, 4.7, 31], "900 K": [0.046, 0.46, 4.4, 29]}, "b": {"300 K": [0.039, 0.38, 3.6, 26], "600 K": [0.036, 0.36, 3.4, 25], "900 K": [0.034, 0.34, 3.2, 23]}, "c": {"300 K": [0.037, 0.37, 3.4, 26], "600 K": [0.034, 0.34, 3.2, 25], "900 K": [0.032, 0.32, 3.0, 24]}}, "fermi_level_above_the_conduction_band_bottom_eV": {"300 K": [-0.06, 0.0, 0.11, 0.45], "600 K": [-0.19, -0.06, 0.09, 0.44], "900 K": [-0.33, -0.15, 0.06, 0.43]}, "conductivity_mass_in_electron_masses": {"300 K": [0.65, 0.66, 0.71, 1.0], "600 K": [0.7, 0.71, 0.74, 1.0], "900 K": [0.76, 0.76, 0.8, 1.1]}, "seebeck_mass_in_electron_masses": {"300 K": [0.63, 0.63, 0.65, 0.75], "600 K": [0.65, 0.65, 0.66, 0.7], "900 K": [0.67, 0.67, 0.68, 0.68]}, "highest_power_factor_over_relaxation_time_1e10_W_per_m_K2_s": {"300 K": 3.2, "600 K": 8.7, "900 K": 15}, "doping_at_that_power_factor_per_cm3": {"300 K": 4e+19, "600 K": 1e+20, "900 K": 2e+20}, "seebeck_coefficient_at_that_power_factor_microvolt_per_K": {"300 K": -137, "600 K": -136, "900 K": -144}, "gap_of_these_bands_eV": 3.65}, "ground_state": {"method": "r²SCAN", "program": "dft", "energy_above_hull_meV_per_atom": 0, "magnetic_order": "none"}, "notes_on_the_results": {"notes": ["The bands have a gap of 3.65 eV, against a gap of 3.65 eV without spin–orbit coupling. r²SCAN puts empty f bands too low and filled ones too high, so these results would be unreliable if the narrow f bands of La lay near a band edge, which this calculation doesn't tell.", "Within 0.3 eV of their bottom, the conduction bands have minima at Γ (one valley).", "The remaining notes are on the crystal's structure and ground state.", "Learned potentials relaxed some other structures of this formula and put them higher, and DFT didn't calculate them, so one may still be lower."], "on_the_method": {"known_error": "In our only tests with gaps over 1 eV in r²SCAN, on three oxides and TiCoSb, whose gaps reach 2.2 eV, it fell short of all 14 measured coefficients, typically by a third."}}, "run_times": {"this_property": ["r²SCAN+SOC single point with band energies, 3 runs (22 atoms, 36 k-points): from 39 s (bands at 32 k-points) to 87 s (bands at 97 k-points) on 16 vCPUs (AMD EPYC), summing to 2.8 min.", "BoltzTraP2, band interpolation and Boltzmann transport (22 atoms, 18 bands, 114 irreducible k-points): 4 s on 4 vCPUs (AMD EPYC).", "BoltzTraP2, band interpolation and search for valleys (22 atoms, 18 bands, 114 irreducible k-points): 2 s on 4 vCPUs (AMD EPYC).", "Together these used 44 vCPU-minutes."]}}